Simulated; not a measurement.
{"formula": "Pt2SnS6", "space_group": "C2/m", "property": "point defect", "of": {"defect": "Sn vacancy"}, "method": {"name": "r²SCAN+rVV10 supercell at one k-point, searched from several starting structures in PBEsol, corrected for its size, and set against HSE06's band edges", "program": "VASP 6.6.1, with our DFT code for the band edges and the permittivity, and pydefect 0.10.1 for the correction"}, "notes": ["Charges from +2 to −4 were calculated, in a supercell of 54 atoms whose images lie 10.7 Å apart. There, at one mean-value k-point, away from Γ, VASP relaxed 50 defect structures with PBEsol, and then, with r²SCAN+rVV10, the best at each charge that the defect held. A relaxation stops, often at its first step in the second functional, once it is predicted to gain under 4 meV more in the first or 8 meV in the second, and that gain is counted. One that runs out of steps may have up to 50 meV left. The size correction (after Kumagai and Oba) uses a static permittivity of 6.4 to 16.0 by axis.", "The remaining notes are on the crystal's structure and ground state.", "The gap in r²SCAN+rVV10 is typically 20 to 30% too narrow, by our tests."], "caution": "Some of these results are doubtful; see the notes after them.", "structure": {"cell": {"a": 11.417, "b": 3.579, "c": 9.937, "beta": 113.78}, "sites": [["Pt", "4i", 0.3312, 0, 0.6641], ["Sn", "2a", 0, 0, 0], ["S", "4i", 0.0165, 0, 0.2647], ["S", "4i", 0.3206, 0, 0.42], ["S", "4i", 0.3257, 0, 0.9016]], "relaxed_in": "r²SCAN+rVV10", "starting_structure": "a calculated one from the Alexandria database"}, "values": {"host_band_gap_eV": 1.93, "stable_charges": [1, 0, -2], "further_charges_may_be_stable": true, "transition_levels": [{"charges": "+1/0", "above_valence_band_eV": 0.36, "below_conduction_band_eV": 1.56}, {"charges": "0/-2", "above_valence_band_eV": 1.38, "below_conduction_band_eV": 0.55}], "formation_energy_with_fermi_level_at_valence_band_top_eV": {"+1": 2.55, "0": 2.92, "-1": 4.35, "-2": 5.67, "-3": 7.85, "-4": 9.77}, "formation_energy_with_fermi_level_in_mid_gap_eV": 2.92, "growth_for_these_energies": {"favours_the_defect": "most", "chemical_potentials_from_elements_at_0_K_eV": {"Sn": -1.72}, "in_equilibrium_with": ["elemental S", "solid PtS₂ from the Materials Project"]}, "opposite_growth": {"chemical_potentials_from_elements_at_0_K_eV": {"Sn": -1.06}, "in_equilibrium_with": ["solid PtSn₂S₆ from our own calculations", "solid PtS from the Materials Project"], "adds_to_formation_energy_eV": 0.65}, "unpaired_electrons": {"+1": 1, "0": 0, "-2": 0}, "capture_of_a_carrier": {"charge_before": -2, "captures": "hole", "zero_phonon_line_eV": 1.32, "relaxation_energy_eV": 0.17, "mean_phonon_energy_meV": 19, "huang_rhys_factor": 9.4, "classical_barrier_to_nonradiative_capture_eV": 1.89, "emission_peak_if_radiative_eV": 1.15, "emission_width_at_300_K_eV": 0.23}}, "ground_state": {"method": "r²SCAN+rVV10", "program": "our DFT code", "energy_above_hull_meV_per_atom": 0, "magnetic_order": "none"}, "notes_on_the_results": {"notes": ["Aligned by the mean electrostatic potential, HSE06's valence-band top lies 0.27 eV below r²SCAN+rVV10's, and its conduction-band bottom 0.26 eV above r²SCAN+rVV10's, whose gap is 1.40 eV with the supercell's settings. These values leave out spin–orbit coupling, which widens the ground state's gap by 0.02 eV. Unless it is said below, a deep level stays put while those edges move, so its depth changes by that edge's shift.", "The level (0/−2) takes more than one electron at once, but there the charge −1 lies 0.06 eV higher, so near that a negative U isn't shown. It isn't clear whether one of its orbitals shifts with a band edge from r²SCAN to HSE06, which leaves its level (+2/+1) unsettled.", "At a charge of −2, its 6 nearest S (at first 2.56 Å away) move by up to 0.4 Å outwards and 0.8 Å inwards, and two S have formed a bond of 2.08 Å. At a charge of 0, its 6 nearest S (at first 2.56 Å away) move by up to 0.5 Å outwards and 0.7 Å inwards, and 4 atoms have between them formed 2 S–S bonds of 2.08 Å. At a charge of +1, with one unpaired electron and 57% of the atoms' spin on two S, its 6 nearest S (at first 2.56 Å away) move by up to 0.4 Å outwards and 0.8 Å inwards, and 4 atoms have between them formed 2 S–S bonds of 2.09 Å. At a charge of +2, one S atom nearby moves 2.3 Å, into the empty site, and then has 5 S at 2.33 to 2.80 Å.", "At a charge of −4 it or the atoms near it can rearrange, but the best such structure that was found misses being stable by 0.24 eV where it comes nearest: its 6 nearest S (at first 2.56 Å away) move about 0.05 Å outwards.", "At a charge of −2 the defect can capture a hole from the valence-band top, which frees 1.32 eV. The atoms then move, by 3.2 amu^½ Å in mass-weighted distance, and give 0.17 eV to phonons, so the emission peaks at 1.15 eV. Of that relaxation, 0.05 eV is the correction for the cell's size, mostly for the ions' polarisation beyond it. The motion and its forces are only those within the cell. By the forces that set off that motion, the phonons' mean energy is 19 meV, and so the Huang–Rhys factor is 9.4. That makes the band 0.13 eV wide at half its height in the cold, and 0.23 eV at 300 K. The two states' parabolas cross 1.9 eV up, which is the classical barrier to capture without light. Any error in HSE06's gap passes into these energies. This capture is at the level (−1/−2), 1.32 eV above the valence-band top and 0.60 eV below the conduction-band bottom. That isn't among the levels above, since the state at a charge of −1 misses being stable by 0.06 eV where it comes nearest. In that state, with one unpaired electron and 76% of the atoms' spin on two S, its 6 nearest S (at first 2.56 Å away) move by up to 0.5 Å outwards and 0.8 Å inwards, and two S have formed a bond of 2.07 Å. Stiff modes rule the phonons' mean energy, so the Huang–Rhys factor is a lower bound. In our tests in GaN, this method's emission peaks were 0.15 to 0.9 eV too low.", "At a charge of −2 or above, the vacancy's holes can bond the anions around it in many ways. So further starting structures brought those anions together, or moved one towards the empty site. The most promising new structures, if any, were also relaxed in r²SCAN+rVV10, and count where it finds them clearly lower. A still lower one isn't ruled out. This method has missed carriers that trap themselves on low-spin Co in its oxides, so it may miss one on Pt here, and a level near a band edge may in truth be deeper. Not every starting structure settled in the search for a distortion that traps a hole at a charge of −4, so a lower state at a charge of −3 may have been missed.", "The energy at a charge of +2 turns on whether one of its orbitals shifts with a band edge from r²SCAN to HSE06, so neither that nor its levels are settled. With the Fermi level at the valence-band top, Pt on Sn's site and a distant vacancy of Pt together cost 0.7 eV less, so there this vacancy may turn into such a pair. Whether a charge more positive than +1 is stable isn't known, since that turns on an energy that this method can't give.", "These numbers aren't settled, and are only for information. With the Fermi level at the valence-band top, the formation energy came out at 2.54 eV at a charge of +2. Counted from the valence-band top, the runs put the level (+2/+1) at 0.01 eV.", "The size correction reaches 3.3 eV, so the energy at a charge of −3 and −4 is less sure. At a charge of +2 it has in effect become S on Sn's site beside a vacancy of S. No barrier to that change was calculated, so a plain vacancy may persist, with other levels. Only the nearest neighbours are listed, so longer bonds may be left out."], "on_the_method": {"known_error": "This sort of defect wasn't checked systematically, but donors' levels deeper than 0.1 eV were 0.4 eV from measured ones on average, and anion vacancies' 0.6 eV; formation energies were 0.5 eV off for Schottky and Frenkel pairs, nearly all in halides, and a like calculation of neutral oxygen vacancies was 0.8 eV off."}}, "run_times": {"this_property": ["Our DFT code, r²SCAN single point, 2 runs (9 atoms): 9 s (54 k-points) and 17 s (240 k-points) on 4 vCPUs (AMD EPYC).", "Our DFT code, r²SCAN single point with band energies, 4 runs (9 atoms, 54 k-points): from 10 s (bands at 15 k-points) to 17 s (bands at 103 k-points) on 4 vCPUs (AMD EPYC), summing to 50 s.", "Our DFT code, HSE06 single point with band energies (9 atoms, 120 k-points, bands at 8 k-points): 2.9 min on 16 vCPUs (Intel Xeon).", "Our DFT code, r²SCAN single point with band energies (9 atoms, 135 k-points, bands at 4 k-points): 14 s on 4 vCPUs (Intel Xeon).", "Our DFT code, r²SCAN DFPT Γ-point phonons, permittivity and Born charges with their ground state (9 atoms, 120 k-points, further k-points of its own for the field's response): 1.8 min on 16 vCPUs (Intel Xeon).", "pydefect, finite-size charge corrections, 56 runs: 2 to 5 s each on 4 vCPUs (Intel Xeon), summing to 3.2 min.", "Its runs, timed or not, include those on the perfect crystal, and any on an element, but not those behind its hull of competing phases."]}}